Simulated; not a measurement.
{"series": "AlH(EtCp)* → Al(EtCp)* + H* (EtCp is ethylcyclopentadienyl, C7H9), on the clean faces of conductors", "what_changes": "the face", "about": "These values are gathered from the members' own records, and the series may have further members that aren't given here. A pair of members is compared in the methods that have both. The methods disagree on it if two put it in opposite orders, each by more than any stated margin, and it's otherwise too close to tell if one is within that margin. Signs are counted likewise. A percentage is null where the mean size is within the margin. Agreement between methods doesn't show that they're right.", "quantities": [{"quantity": "the reaction's energy, in eV", "methods_and_checks": ["Plane-wave PAW DFT. rev-vdW-DF2 made the structures and vibrations, from starts that learned potentials proposed, and r²SCAN+rVV10, optB88-vdW and RPBE are single points on those structures. optB88-vdW is close kin to rev-vdW-DF2, so their agreement shows little, and RPBE has no dispersion, so it binds large fragments too weakly. A star marks what is adsorbed. Each fragment is alone in its cell on a clean face, where a film that grows is crowded and rough. Energies are electronic, with no zero-point energy unless they say so. Against 9 binding energies of H, O and small molecules on Ru, Rh and Ir, derived from measurements, the mean absolute error was 0.33 eV (29% of the mean size) in rev-vdW-DF2, 0.49 (43%) in r²SCAN+rVV10, 0.33 (29%) in optB88-vdW and 0.29 (25%) in RPBE. In rev-vdW-DF2, all of them were too strong. RPBE's error is mostly that of NH₃ and two alkanes, which it binds too weakly or not at all. In rev-vdW-DF2, 7 differences between them of over 0.2 eV (0.61 on average) were 25% off, and 100% had the right sign. So rev-vdW-DF2 missed our pass mark (0.2 eV and 25%, with differences under 50% off and 85% right in sign). Trends between faces are barely tested. No measured case had a halogen, a precursor or a large ligand, or was on Mo or a compound. In all 26 whole reactions that were checked against tabulated enthalpies (of metal halides, carbonyls and RuO₄), all four methods put the way from the gaseous precursor to the film too far uphill, by a mean 1.6 to 1.9 eV a molecule (47% to 57% of the mean size). Their spread doesn't show this error, and how it's shared among the steps is unknown."], "members": [{"member": "CoAl(110)", "note": "AlH(EtCp)* has a ring that lies on the slab, and holds its Al by only one carbon, so it's well on the way to splitting.", "rev-vdW-DF2": -0.58, "r²SCAN+rVV10": -0.47, "optB88-vdW": -0.77, "RPBE": -1.52}, {"member": "IrAl(110)", "note": "AlH(EtCp)* has a ring that lies on the slab, and holds its Al by only one carbon, so it's well on the way to splitting.", "rev-vdW-DF2": -0.51, "r²SCAN+rVV10": -0.5, "optB88-vdW": -0.67, "RPBE": -1.27}, {"member": "NiAl(100)", "note": "AlH(EtCp)* has a ring that lies on the slab, and holds its Al by only one carbon, so it's well on the way to splitting. Al(EtCp)* has a ring that lies on the slab, and holds its Al by only one carbon, so it's well on the way to splitting.", "rev-vdW-DF2": 0.03, "r²SCAN+rVV10": 0.11, "optB88-vdW": 0.01, "RPBE": 0.0}, {"member": "NiAl(110)", "rev-vdW-DF2": -0.63, "r²SCAN+rVV10": -0.79, "optB88-vdW": -0.54, "RPBE": -0.68}, {"member": "Ni₂Al₃(10-11)", "rev-vdW-DF2": -0.22, "r²SCAN+rVV10": -0.22, "optB88-vdW": -0.22, "RPBE": -0.32}, {"member": "RuAl(100)", "rev-vdW-DF2": 0.62, "r²SCAN+rVV10": 0.76, "optB88-vdW": 0.58, "RPBE": 0.44}, {"member": "RuAl(110)", "note": "AlH(EtCp)* has a ring that lies on the slab, and holds its Al by only one carbon, so it's well on the way to splitting.", "rev-vdW-DF2": -0.02, "r²SCAN+rVV10": -0.17, "optB88-vdW": -0.13, "RPBE": -0.73}], "agreement": {"margin": 0.05, "all methods but RPBE": {"on_each_member's_sign": {"agree": 5, "disagree": 0, "too_close_to_tell": 2}, "on_each_pair's_order": {"agree": 16, "disagree": 2, "too_close_to_tell": 3}}, "all methods": {"on_each_member's_sign": {"agree": 5, "disagree": 0, "too_close_to_tell": 2}, "on_each_pair's_order": {"agree": 15, "disagree": 3, "too_close_to_tell": 3}}, "r²SCAN+rVV10 against rev-vdW-DF2": {"on_each_member's_sign": {"agree": 5, "disagree": 0, "too_close_to_tell": 2}, "on_each_pair's_order": {"agree": 17, "disagree": 0, "too_close_to_tell": 4}, "mean_difference": 0.00429, "mean_absolute_difference_as_percent_of_the_mean_size": 24.9, "mean_absolute_difference_in_changes_between_members_as_percent_of_their_mean_size": 27.5}, "optB88-vdW against rev-vdW-DF2": {"on_each_member's_sign": {"agree": 5, "disagree": 0, "too_close_to_tell": 2}, "on_each_pair's_order": {"agree": 18, "disagree": 1, "too_close_to_tell": 2}, "mean_difference": -0.0614, "mean_absolute_difference_as_percent_of_the_mean_size": 23.4, "mean_absolute_difference_in_changes_between_members_as_percent_of_their_mean_size": 22.9}, "RPBE against rev-vdW-DF2": {"on_each_member's_sign": {"agree": 5, "disagree": 0, "too_close_to_tell": 2}, "on_each_pair's_order": {"agree": 16, "disagree": 2, "too_close_to_tell": 3}, "mean_difference": -0.396, "mean_absolute_difference_as_percent_of_the_mean_size": 106.1, "mean_absolute_difference_in_changes_between_members_as_percent_of_their_mean_size": 87.2}}}, {"quantity": "the barrier, as the rise from the reactants to the highest of them, the top and the products, in eV", "methods_and_checks": ["Plane-wave PAW DFT. rev-vdW-DF2 made the structures and vibrations, from starts that learned potentials proposed, and r²SCAN+rVV10, optB88-vdW and RPBE are single points on those structures. optB88-vdW is close kin to rev-vdW-DF2, so their agreement shows little, and RPBE has no dispersion, so it binds large fragments too weakly. A star marks what is adsorbed. Each fragment is alone in its cell on a clean face, where a film that grows is crowded and rough. Energies are electronic, with no zero-point energy unless they say so. Against 15 barriers of small molecules on Ru, Rh, Ir and NiAl, derived from measurements (three are those of functionals that match molecular beams, one of them RPBE), the mean absolute error was 0.41 eV (46% of the mean size) in rev-vdW-DF2, 0.50 (55%) in r²SCAN+rVV10, 0.35 (39%) in optB88-vdW and 0.16 (18%) in RPBE. On average rev-vdW-DF2 put the 7 from the gas 0.56 eV (77%) too low, the 5 splittings on the surface 0.29 eV (31%) too low and the 3 recombinations 0.28 eV (22%) too high. In rev-vdW-DF2, 29 differences between them of over 0.2 eV (0.87 on average) were 58% off, and 86% had the right sign. So rev-vdW-DF2 missed our pass mark (0.2 eV and 25%, with differences under 50% off and 85% right in sign). RPBE met it. Trends between faces are barely tested. No measured case had a halogen, a precursor or a large ligand, or was on Mo or a silicide. In all 26 whole reactions that were checked against tabulated enthalpies (of metal halides, carbonyls and RuO₄), all four methods put the way from the gaseous precursor to the film too far uphill, by a mean 1.6 to 1.9 eV a molecule (47% to 57% of the mean size). Their spread doesn't show this error, and how it's shared among the steps is unknown."]}]}